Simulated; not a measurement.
{"material": "amorphous Al₀.₈Zr₀.₂O₁.₃₇N₀.₁₅ on GaN", "family": "amorphous insulators on GaN and silicon carbide", "design": {"channel": "GaN", "host": "Al", "guest": "Zr", "share": 0.2, "nitrogen": 0.1}, "what": "one periodic stack of amorphous Al₀.₈Zr₀.₂O₁.₃₇N₀.₁₅ and GaN(0001), with two interfaces", "formula": "Al40Ga120Zr10H18N128O77", "method": "Quenched from the melt with the learned potential PET-MAD, and partly relaxed in r²SCAN with the channel's inner planes held. The barriers use this stack's line-up, HSE06 edges for the channel, and dielectric-dependent PBE0 edges for the vibrating glass. The channel is two mirrored halves, whose backs are capped with hydrogen and face each other across a gap.", "check_against_measurements": {"summary": "Barriers for holes were compared with 18 photoemission values from three groups, mostly of simple oxides on GaN. A change of insulator within one group's values was 0.63 eV off, against 1.03 eV for predicting no change, but among the metal oxides alone it was hardly better than predicting no change. Barriers for electrons failed the same check (1.6 eV off, no better than no change), and oxynitrides, the interface's own dipole and the other properties are unchecked.", "properties": {"barrier for holes": {"bar": "missed, with an error in a change of 0.63 eV, where 0.5 was allowed and predicting no change gives 1.03", "least_change_taken_as_resolved": "0.65 eV"}}, "failed": {"barrier for electrons": "an error in a change of 1.63 eV, against a bar of 0.50 and 1.60 for predicting no change"}}, "caveats": ["The hybrid's gaps of these glasses can miss those of real films by about 2 eV either way. Silica's is 9.9 eV against a measured 8.9 (Afanas'ev and Stesmans, 2000), and MgO's barriers on GaN are 2.3 eV for holes and 0.1 for electrons, against a measured 1.2 and 2.8 (Supardan and colleagues, 2019)."], "caution": "Some of these results are doubtful; see the notes after them.", "against_photoemission": "This very pair wasn't compared. In the check's Al₂O₃ on GaN, the insulator's conduction edge over the channel's valence edge is 0.13 eV above the median of 3 series of measurements (whose values span 0.8 eV), and the barrier for holes is within 0.1 eV of the median of 2 series of measurements (whose values span 0.8 eV). Nitrogen moves the valence edge, and this design may miss by another amount.", "quench_ps": 13.8, "barriers_ev": {"electrons": 2.397, "holes": 0.596}, "r2scan_gap_at_one_k_point_ev": 1.715, "largest_force_left_ev_angstrom": 0.044, "structure_from_learned_potential": {"lattice_angstrom": [[9.567, 5.524, 0.0], [-9.567, 5.524, 0.0], [0.0, 0.0, 45.53]], "sites_fractional": [["Ga", 0.9973, 0.4995, 0.6153], ["Ga", 0.1769, 0.8349, 0.6192], ["Ga", 0.0096, 0.0083, 0.6169], ["Ga", 0.1635, 0.337, 0.6152], ["Ga", 0.333, 0.6656, 0.6159], ["Ga", 0.334, 0.1664, 0.6147], ["Ga", 0.5002, 0.5052, 0.6155], ["Ga", 0.6706, 0.8356, 0.6155], ["Ga", 0.5026, 0.0037, 0.616], ["Ga", 0.6654, 0.3341, 0.6129], ["Ga", 0.8326, 0.6695, 0.6164], ["Ga", 0.8356, 0.1709, 0.6151], ["N", 0.1652, 0.6654, 0.6027], ["N", 0.3339, 0.9988, 0.6014], ["N", 0.1684, 0.1723, 0.6015], ["N", 0.3331, 0.5004, 0.6012], ["N", 0.5022, 0.8343, 0.603], ["N", 0.5, 0.3374, 0.6008], ["N", 0.6684, 0.6696, 0.6015], ["N", 0.8381, 0.0029, 0.6026], ["N", 0.67, 0.1694, 0.6012], ["N", 0.8343, 0.5048, 0.6016], ["N", 0.0059, 0.8365, 0.6053], ["N", 0.9983, 0.3361, 0.6008], ["Ga", 0.1665, 0.6669, 0.5596], ["Ga", 0.333, 0.9993, 0.5591], ["Ga", 0.1669, 0.1676, 0.5589], ["Ga", 0.3333, 0.4998, 0.5589], ["Ga", 0.5002, 0.8334, 0.5595], ["Ga", 0.4994, 0.3339, 0.5586], ["Ga", 0.6668, 0.6667, 0.5588], ["Ga", 0.8343, 0.0004, 0.5593], ["Ga", 0.667, 0.1666, 0.5586], ["Ga", 0.8339, 0.501, 0.5588], ["Ga", 0.0017, 0.834, 0.5604], ["Ga", 0.9999, 0.3338, 0.5585], ["N", 0.0, 0.5, 0.5451], ["N", 0.1667, 0.8333, 0.5451], ["N", 0.0, 0.0, 0.5451], ["N", 0.1667, 0.3333, 0.5451], ["N", 0.3333, 0.6667, 0.5451], ["N", 0.3333, 0.1667, 0.5451], ["N", 0.5, 0.5, 0.5451], ["N", 0.6667, 0.8333, 0.5451], ["N", 0.5, 0.0, 0.5451], ["N", 0.6667, 0.3333, 0.5451], ["N", 0.8333, 0.6667, 0.5451], ["N", 0.8333, 0.1667, 0.5451], ["Ga", 0.0, 0.5, 0.5022], ["Ga", 0.1667, 0.8333, 0.5022], ["Ga", 0.0, 0.0, 0.5022], ["Ga", 0.1667, 0.3333, 0.5022], ["Ga", 0.3333, 0.6667, 0.5022], ["Ga", 0.3333, 0.1667, 0.5022], ["Ga", 0.5, 0.5, 0.5022], ["Ga", 0.6667, 0.8333, 0.5022], ["Ga", 0.5, 0.0, 0.5022], ["Ga", 0.6667, 0.3333, 0.5022], ["Ga", 0.8333, 0.6667, 0.5022], ["Ga", 0.8333, 0.1667, 0.5022], ["N", 0.1667, 0.6667, 0.4881], ["N", 0.3333, 1.0, 0.4881], ["N", 0.1667, 0.1667, 0.4881], ["N", 0.3333, 0.5, 0.4881], ["N", 0.5, 0.8333, 0.4881], ["N", 0.5, 0.3333, 0.4881], ["N", 0.6667, 0.6667, 0.4881], ["N", 0.8333, 1.0, 0.4881], ["N", 0.6667, 0.1667, 0.4881], ["N", 0.8333, 0.5, 0.4881], ["N", 0.0, 0.8333, 0.4881], ["N", 1.0, 0.3333, 0.4881], ["Ga", 0.1667, 0.6667, 0.4451], ["Ga", 0.3333, 1.0, 0.4451], ["Ga", 0.1667, 0.1667, 0.4451], ["Ga", 0.3333, 0.5, 0.4451], ["Ga", 0.5, 0.8333, 0.4451], ["Ga", 0.5, 0.3333, 0.4451], ["Ga", 0.6667, 0.6667, 0.4451], ["Ga", 0.8333, 1.0, 0.4451], ["Ga", 0.6667, 0.1667, 0.4451], ["Ga", 0.8333, 0.5, 0.4451], ["Ga", 0.0, 0.8333, 0.4451], ["Ga", 1.0, 0.3333, 0.4451], ["N", 0.0, 0.5, 0.4311], ["N", 0.1667, 0.8333, 0.4311], ["N", 0.0, 0.0, 0.4311], ["N", 0.1667, 0.3333, 0.4311], ["N", 0.3333, 0.6667, 0.4311], ["N", 0.3333, 0.1667, 0.4311], ["N", 0.5, 0.5, 0.4311], ["N", 0.6667, 0.8333, 0.4311], ["N", 0.5, 0.0, 0.4311], ["N", 0.6667, 0.3333, 0.4311], ["N", 0.8333, 0.6667, 0.4311], ["N", 0.8333, 0.1667, 0.4311], ["Ga", 0.0, 0.5, 0.3881], ["Ga", 0.1667, 0.8333, 0.3881], ["Ga", 0.0, 0.0, 0.3881], ["Ga", 0.1667, 0.3333, 0.3881], ["Ga", 0.3333, 0.6667, 0.3881], ["Ga", 0.3333, 0.1667, 0.3881], ["Ga", 0.5, 0.5, 0.3881], ["Ga", 0.6667, 0.8333, 0.3881], ["Ga", 0.5, 0.0, 0.3881], ["Ga", 0.6667, 0.3333, 0.3881], ["Ga", 0.8333, 0.6667, 0.3881], ["Ga", 0.8333, 0.1667, 0.3881], ["N", 0.1667, 0.6667, 0.374], ["N", 0.3333, 1.0, 0.374], ["N", 0.1667, 0.1667, 0.374], ["N", 0.3333, 0.5, 0.374], ["N", 0.5, 0.8333, 0.374], ["N", 0.5, 0.3333, 0.374], ["N", 0.6667, 0.6667, 0.374], ["N", 0.8333, 1.0, 0.374], ["N", 0.6667, 0.1667, 0.374], ["N", 0.8333, 0.5, 0.374], ["N", 0.0, 0.8333, 0.374], ["N", 1.0, 0.3333, 0.374], ["H", 0.3333, 1.0, 0.3516], ["H", 0.1667, 0.1667, 0.3516], ["H", 0.3333, 0.5, 0.3516], ["H", 0.5, 0.8333, 0.3516], ["H", 0.6667, 0.6667, 0.3516], ["H", 0.6667, 0.1667, 0.3516], ["H", 0.8333, 0.5, 0.3516], ["H", 0.0, 0.8333, 0.3516], ["H", 1.0, 0.3333, 0.3516], ["Ga", 0.9968, 0.4966, 0.0], ["Ga", 0.1702, 0.8329, 0.9986], ["Ga", 0.0031, 0.9973, 0.9996], ["Ga", 0.1695, 0.3378, 0.0012], ["Ga", 0.3386, 0.6679, 0.003], ["Ga", 0.3324, 0.1631, 0.0011], ["Ga", 0.5018, 0.4966, 0.0022], ["Ga", 0.669, 0.8355, 0.9985], ["Ga", 0.5044, 0.0009, 0.0007], ["Ga", 0.6669, 0.3306, 0.0011], ["Ga", 0.836, 0.6633, 0.9989], ["Ga", 0.8405, 0.1694, 0.9988], ["N", 0.1668, 0.664, 0.0131], ["N", 0.3377, 0.9999, 0.0144], ["N", 0.1672, 0.168, 0.0136], ["N", 0.3369, 0.4996, 0.0157], ["N", 0.5052, 0.8363, 0.0151], ["N", 0.5002, 0.3294, 0.0149], ["N", 0.6689, 0.6675, 0.0128], ["N", 0.8371, 0.0011, 0.0128], ["N", 0.6725, 0.1668, 0.014], ["N", 0.8315, 0.4973, 0.0145], ["N", 0.0015, 0.8302, 0.0141], ["N", 0.0019, 0.3334, 0.0146], ["Ga", 0.1661, 0.6666, 0.0567], ["Ga", 0.3339, 0.9996, 0.0571], ["Ga", 0.1664, 0.1667, 0.0569], ["Ga", 0.3336, 0.4996, 0.058], ["Ga", 0.5016, 0.8343, 0.0575], ["Ga", 0.5, 0.3325, 0.0576], ["Ga", 0.6677, 0.6676, 0.0565], ["Ga", 0.8339, 0.0003, 0.0563], ["Ga", 0.6678, 0.1666, 0.057], ["Ga", 0.8331, 0.5001, 0.0571], ["Ga", 0.0002, 0.8328, 0.0566], ["Ga", 0.9998, 0.3331, 0.0571], ["N", 0.0, 0.5, 0.0711], ["N", 0.1667, 0.8333, 0.0711], ["N", 0.0, 0.0, 0.0711], ["N", 0.1667, 0.3333, 0.0711], ["N", 0.3333, 0.6667, 0.0711], ["N", 0.3333, 0.1667, 0.0711], ["N", 0.5, 0.5, 0.0711], ["N", 0.6667, 0.8333, 0.0711], ["N", 0.5, 0.0, 0.0711], ["N", 0.6667, 0.3333, 0.0711], ["N", 0.8333, 0.6667, 0.0711], ["N", 0.8333, 0.1667, 0.0711], ["Ga", 0.0, 0.5, 0.1141], ["Ga", 0.1667, 0.8333, 0.1141], ["Ga", 0.0, 0.0, 0.1141], ["Ga", 0.1667, 0.3333, 0.1141], ["Ga", 0.3333, 0.6667, 0.1141], ["Ga", 0.3333, 0.1667, 0.1141], ["Ga", 0.5, 0.5, 0.1141], ["Ga", 0.6667, 0.8333, 0.1141], ["Ga", 0.5, 0.0, 0.1141], ["Ga", 0.6667, 0.3333, 0.1141], ["Ga", 0.8333, 0.6667, 0.1141], ["Ga", 0.8333, 0.1667, 0.1141], ["N", 0.1667, 0.6667, 0.1281], ["N", 0.3333, 1.0, 0.1281], ["N", 0.1667, 0.1667, 0.1281], ["N", 0.3333, 0.5, 0.1281], ["N", 0.5, 0.8333, 0.1281], ["N", 0.5, 0.3333, 0.1281], ["N", 0.6667, 0.6667, 0.1281], ["N", 0.8333, 1.0, 0.1281], ["N", 0.6667, 0.1667, 0.1281], ["N", 0.8333, 0.5, 0.1281], ["N", 0.0, 0.8333, 0.1281], ["N", 1.0, 0.3333, 0.1281], ["Ga", 0.1667, 0.6667, 0.1711], ["Ga", 0.3333, 1.0, 0.1711], ["Ga", 0.1667, 0.1667, 0.1711], ["Ga", 0.3333, 0.5, 0.1711], ["Ga", 0.5, 0.8333, 0.1711], ["Ga", 0.5, 0.3333, 0.1711], ["Ga", 0.6667, 0.6667, 0.1711], ["Ga", 0.8333, 1.0, 0.1711], ["Ga", 0.6667, 0.1667, 0.1711], ["Ga", 0.8333, 0.5, 0.1711], ["Ga", 0.0, 0.8333, 0.1711], ["Ga", 1.0, 0.3333, 0.1711], ["N", 0.0, 0.5, 0.1852], ["N", 0.1667, 0.8333, 0.1852], ["N", 0.0, 0.0, 0.1852], ["N", 0.1667, 0.3333, 0.1852], ["N", 0.3333, 0.6667, 0.1852], ["N", 0.3333, 0.1667, 0.1852], ["N", 0.5, 0.5, 0.1852], ["N", 0.6667, 0.8333, 0.1852], ["N", 0.5, 0.0, 0.1852], ["N", 0.6667, 0.3333, 0.1852], ["N", 0.8333, 0.6667, 0.1852], ["N", 0.8333, 0.1667, 0.1852], ["Ga", 0.0, 0.5, 0.2282], ["Ga", 0.1667, 0.8333, 0.2282], ["Ga", 0.0, 0.0, 0.2282], ["Ga", 0.1667, 0.3333, 0.2282], ["Ga", 0.3333, 0.6667, 0.2282], ["Ga", 0.3333, 0.1667, 0.2282], ["Ga", 0.5, 0.5, 0.2282], ["Ga", 0.6667, 0.8333, 0.2282], ["Ga", 0.5, 0.0, 0.2282], ["Ga", 0.6667, 0.3333, 0.2282], ["Ga", 0.8333, 0.6667, 0.2282], ["Ga", 0.8333, 0.1667, 0.2282], ["N", 0.1667, 0.6667, 0.2422], ["N", 0.3333, 1.0, 0.2422], ["N", 0.1667, 0.1667, 0.2422], ["N", 0.3333, 0.5, 0.2422], ["N", 0.5, 0.8333, 0.2422], ["N", 0.5, 0.3333, 0.2422], ["N", 0.6667, 0.6667, 0.2422], ["N", 0.8333, 1.0, 0.2422], ["N", 0.6667, 0.1667, 0.2422], ["N", 0.8333, 0.5, 0.2422], ["N", 0.0, 0.8333, 0.2422], ["N", 1.0, 0.3333, 0.2422], ["H", 0.3333, 1.0, 0.2646], ["H", 0.1667, 0.1667, 0.2646], ["H", 0.3333, 0.5, 0.2646], ["H", 0.5, 0.8333, 0.2646], ["H", 0.6667, 0.6667, 0.2646], ["H", 0.6667, 0.1667, 0.2646], ["H", 0.8333, 0.5, 0.2646], ["H", 0.0, 0.8333, 0.2646], ["H", 1.0, 0.3333, 0.2646], ["O", 0.4202, 0.8023, 0.9111], ["O", 0.5241, 0.0319, 0.6549], ["O", 0.9558, 0.4635, 0.9604], ["O", 0.6758, 0.8497, 0.9571], ["Al", 0.0712, 0.2765, 0.7892], ["Al", 0.4796, 0.3076, 0.9457], ["Al", 0.9528, 0.8638, 0.7747], ["Al", 0.6662, 0.6698, 0.6743], ["O", 0.0498, 0.0875, 0.8538], ["N", 0.2596, 0.3099, 0.6998], ["O", 0.1112, 0.4822, 0.7034], ["Al", 0.2906, 0.0375, 0.7715], ["Zr", 0.4222, 0.0626, 0.6856], ["N", 0.5968, 0.8736, 0.8063], ["O", 0.7283, 0.7111, 0.8245], ["O", 0.9504, 0.4677, 0.6567], ["Al", 0.4846, 0.6405, 0.7386], ["Al", 0.4343, 0.3377, 0.8696], ["O", 0.2612, 0.2713, 0.8825], ["O", 0.0932, 0.5239, 0.916], ["O", 0.1779, 0.9435, 0.8503], ["O", 0.6796, 0.1868, 0.9085], ["O", 0.1206, 0.9171, 0.7581], ["O", 0.3571, 0.5865, 0.7082], ["O", 0.3943, 0.6755, 0.9643], ["Al", 0.4895, 0.1214, 0.8296], ["O", 0.7196, 0.8399, 0.656], ["O", 0.6754, 0.6777, 0.9149], ["O", 0.1599, 0.0158, 0.9066], ["O", 0.393, 0.8814, 0.7079], ["Al", 0.0578, 0.548, 0.8068], ["O", 0.8824, 0.4897, 0.8188], ["O", 0.1189, 0.4239, 0.8118], ["O", 0.6731, 0.0435, 0.7592], ["N", 0.4402, 0.9388, 0.8395], ["O", 0.8639, 0.6901, 0.7609], ["Zr", 0.8616, 0.1381, 0.7414], ["N", 0.3442, 0.1768, 0.6552], ["O", 0.5789, 0.4119, 0.7482], ["Zr", 0.8348, 0.824, 0.9324], ["O", 0.328, 0.6374, 0.6558], ["O", 0.9412, 0.8496, 0.7036], ["Al", 0.4948, 0.3447, 0.6653], ["O", 0.8922, 0.1704, 0.7887], ["N", 0.6516, 0.6813, 0.7154], ["O", 0.807, 0.0016, 0.7055], ["O", 0.9003, 0.9581, 0.8968], ["Al", 0.6785, 0.1661, 0.9455], ["O", 0.9852, 0.7631, 0.9157], ["N", 0.3691, 0.5404, 0.9094], ["O", 0.4549, 0.7746, 0.7525], ["O", 0.4635, 0.4483, 0.962], ["Al", 0.5431, 0.6346, 0.8899], ["O", 0.3703, 0.3881, 0.8331], ["O", 0.7877, 0.4665, 0.708], ["O", 0.0171, 0.9828, 0.9593], ["Al", 0.586, 0.9085, 0.8474], ["O", 0.2227, 0.8242, 0.658], ["O", 0.1941, 0.8608, 0.9597], ["O", 0.6195, 0.4138, 0.8083], ["O", 0.8847, 0.2805, 0.7096], ["O", 0.7928, 0.4705, 0.89], ["Al", 0.1534, 0.066, 0.8252], ["O", 0.5767, 0.5167, 0.8677], ["Zr", 0.9684, 0.4967, 0.7327], ["O", 0.5034, 0.3188, 0.9084], ["Al", 0.1926, 0.1378, 0.6794], ["Al", 0.7393, 0.3594, 0.7965], ["Al", 0.0878, 0.8637, 0.7192], ["O", 0.6554, 0.3541, 0.6534], ["Al", 0.0836, 0.1196, 0.8925], ["O", 0.9851, 0.9282, 0.8107], ["O", 0.867, 0.1724, 0.6556], ["O", 0.1487, 0.3694, 0.6551], ["Al", 0.5062, 0.9589, 0.7403], ["Zr", 0.2484, 0.7076, 0.6887], ["O", 0.2281, 0.5232, 0.8648], ["Al", 0.6947, 0.5964, 0.748], ["Zr", 0.8558, 0.9102, 0.8502], ["O", 0.4018, 0.6214, 0.81], ["O", 0.8768, 0.9498, 0.755], ["O", 0.1838, 0.7538, 0.8811], ["Zr", 0.4111, 0.3276, 0.7926], ["O", 0.5918, 0.6403, 0.7705], ["O", 0.3246, 0.1579, 0.9593], ["O", 0.3609, 0.4463, 0.7506], ["Al", 0.0226, 0.3557, 0.9398], ["Al", 0.3246, 0.4819, 0.6735], ["O", 0.7676, 0.036, 0.8422], ["N", 0.5, 0.5122, 0.6584], ["Al", 0.217, 0.3988, 0.892], ["Al", 0.5902, 0.7068, 0.8046], ["Al", 0.0857, 0.8508, 0.8837], ["O", 0.8005, 0.6372, 0.6576], ["O", 0.6256, 0.2909, 0.9604], ["Al", 0.7208, 0.0632, 0.8009], ["O", 0.2213, 0.0171, 0.7017], ["Al", 0.6385, 0.2985, 0.8917], ["Al", 0.8528, 0.0127, 0.6688], ["O", 0.1966, 0.7125, 0.8185], ["O", 0.1763, 0.2093, 0.7987], ["Al", 0.2552, 0.8388, 0.8474], ["O", 0.5331, 0.2488, 0.8585], ["O", 0.5047, 0.2935, 0.7013], ["N", 0.3441, 0.1231, 0.8088], ["O", 0.5629, 0.1282, 0.7215], ["Al", 0.6484, 0.3149, 0.7283], ["O", 0.3885, 0.9532, 0.7685], ["O", 0.835, 0.6467, 0.9586], ["O", 0.7811, 0.3546, 0.7586], ["Al", 0.3539, 0.5124, 0.948], ["Al", 0.3982, 0.3258, 0.7275], ["Al", 0.8092, 0.4892, 0.6699], ["O", 0.6543, 0.1824, 0.8098], ["Al", 0.5074, 0.8345, 0.9439], ["Al", 0.279, 0.4837, 0.8314], ["O", 0.8499, 0.2007, 0.9574], ["Al", 0.2138, 0.4128, 0.7259], ["O", 0.3459, 0.1952, 0.7539], ["O", 0.546, 0.0006, 0.9602], ["Zr", 0.3925, 0.7991, 0.7947], ["Al", 0.2619, 0.6557, 0.8981], ["Zr", 0.9241, 0.5701, 0.9259], ["O", 0.1776, 0.3916, 0.9615], ["Zr", 0.7616, 0.5688, 0.8463], ["Al", 0.9879, 0.3405, 0.6753], ["O", 0.9143, 0.7498, 0.8622], ["O", 0.0855, 0.7011, 0.714], ["O", 0.0704, 0.5623, 0.7688], ["O", 0.6057, 0.7849, 0.8672], ["O", 0.0262, 0.0491, 0.6584], ["O", 0.0731, 0.3088, 0.7505], ["Al", 0.177, 0.996, 0.9446], ["O", 0.0622, 0.2649, 0.9097], ["Al", 0.8109, 0.8558, 0.722]]}, "structure_after_r2scan": {"lattice_angstrom": [[9.567, 5.524, 0.0], [-9.567, 5.524, 0.0], [0.0, 0.0, 45.53]], "sites_fractional": [["Ga", 0.9953, 0.4978, 0.6155], ["Ga", 0.1747, 0.8324, 0.6194], ["Ga", 0.0078, 0.0068, 0.6172], ["Ga", 0.1617, 0.3358, 0.6154], ["Ga", 0.3311, 0.6639, 0.6164], ["Ga", 0.3315, 0.1642, 0.615], ["Ga", 0.4982, 0.5034, 0.6159], ["Ga", 0.6687, 0.8338, 0.6157], ["Ga", 0.5006, 0.0025, 0.6165], ["Ga", 0.6634, 0.3327, 0.6133], ["Ga", 0.8308, 0.6679, 0.6168], ["Ga", 0.8341, 0.1691, 0.6153], ["N", 0.1637, 0.6634, 0.6027], ["N", 0.3323, 0.9972, 0.6015], ["N", 0.1664, 0.1709, 0.6016], ["N", 0.3315, 0.4992, 0.6013], ["N", 0.5005, 0.8331, 0.6033], ["N", 0.4981, 0.3357, 0.6009], ["N", 0.6669, 0.668, 0.6017], ["N", 0.8365, 0.0012, 0.6026], ["N", 0.6685, 0.1683, 0.6015], ["N", 0.8325, 0.5034, 0.6017], ["N", 0.004, 0.835, 0.6054], ["N", 0.9966, 0.3347, 0.6009], ["Ga", 0.1663, 0.6666, 0.5597], ["Ga", 0.3329, 0.9991, 0.5593], ["Ga", 0.1667, 0.1675, 0.5591], ["Ga", 0.3331, 0.4998, 0.5591], ["Ga", 0.4999, 0.8333, 0.5598], ["Ga", 0.4992, 0.3338, 0.5588], ["Ga", 0.6666, 0.6665, 0.5591], ["Ga", 0.8342, 0.0002, 0.5595], ["Ga", 0.6668, 0.1665, 0.5589], ["Ga", 0.8336, 0.5009, 0.559], ["Ga", 0.0014, 0.8338, 0.5606], ["Ga", 0.9998, 0.3337, 0.5587], ["N", 0.0, 0.5, 0.5451], ["N", 0.1667, 0.8333, 0.5451], ["N", 0.0, 0.0, 0.5451], ["N", 0.1667, 0.3333, 0.5451], ["N", 0.3333, 0.6667, 0.5451], ["N", 0.3333, 0.1667, 0.5451], ["N", 0.5, 0.5, 0.5451], ["N", 0.6667, 0.8333, 0.5451], ["N", 0.5, 0.0, 0.5451], ["N", 0.6667, 0.3333, 0.5451], ["N", 0.8333, 0.6667, 0.5451], ["N", 0.8333, 0.1667, 0.5451], ["Ga", 0.0, 0.5, 0.5022], ["Ga", 0.1667, 0.8333, 0.5022], ["Ga", 0.0, 0.0, 0.5022], ["Ga", 0.1667, 0.3333, 0.5022], ["Ga", 0.3333, 0.6667, 0.5022], ["Ga", 0.3333, 0.1667, 0.5022], ["Ga", 0.5, 0.5, 0.5022], ["Ga", 0.6667, 0.8333, 0.5022], ["Ga", 0.5, 0.0, 0.5022], ["Ga", 0.6667, 0.3333, 0.5022], ["Ga", 0.8333, 0.6667, 0.5022], ["Ga", 0.8333, 0.1667, 0.5022], ["N", 0.1667, 0.6667, 0.4881], ["N", 0.3333, 1.0, 0.4881], ["N", 0.1667, 0.1667, 0.4881], ["N", 0.3333, 0.5, 0.4881], ["N", 0.5, 0.8333, 0.4881], ["N", 0.5, 0.3333, 0.4881], ["N", 0.6667, 0.6667, 0.4881], ["N", 0.8333, 1.0, 0.4881], ["N", 0.6667, 0.1667, 0.4881], ["N", 0.8333, 0.5, 0.4881], ["N", 0.0, 0.8333, 0.4881], ["N", 1.0, 0.3333, 0.4881], ["Ga", 0.1667, 0.6667, 0.4451], ["Ga", 0.3333, 1.0, 0.4451], ["Ga", 0.1667, 0.1667, 0.4451], ["Ga", 0.3333, 0.5, 0.4451], ["Ga", 0.5, 0.8333, 0.4451], ["Ga", 0.5, 0.3333, 0.4451], ["Ga", 0.6667, 0.6667, 0.4451], ["Ga", 0.8333, 1.0, 0.4451], ["Ga", 0.6667, 0.1667, 0.4451], ["Ga", 0.8333, 0.5, 0.4451], ["Ga", 0.0, 0.8333, 0.4451], ["Ga", 1.0, 0.3333, 0.4451], ["N", 0.0, 0.5, 0.4311], ["N", 0.1667, 0.8333, 0.4311], ["N", 0.0, 0.0, 0.4311], ["N", 0.1667, 0.3333, 0.4311], ["N", 0.3333, 0.6667, 0.4311], ["N", 0.3333, 0.1667, 0.4311], ["N", 0.5, 0.5, 0.4311], ["N", 0.6667, 0.8333, 0.4311], ["N", 0.5, 0.0, 0.4311], ["N", 0.6667, 0.3333, 0.4311], ["N", 0.8333, 0.6667, 0.4311], ["N", 0.8333, 0.1667, 0.4311], ["Ga", 0.0, 0.5, 0.3881], ["Ga", 0.1667, 0.8333, 0.3881], ["Ga", 0.0, 0.0, 0.3881], ["Ga", 0.1667, 0.3333, 0.3881], ["Ga", 0.3333, 0.6667, 0.3881], ["Ga", 0.3333, 0.1667, 0.3881], ["Ga", 0.5, 0.5, 0.3881], ["Ga", 0.6667, 0.8333, 0.3881], ["Ga", 0.5, 0.0, 0.3881], ["Ga", 0.6667, 0.3333, 0.3881], ["Ga", 0.8333, 0.6667, 0.3881], ["Ga", 0.8333, 0.1667, 0.3881], ["N", 0.1667, 0.6667, 0.374], ["N", 0.3333, 1.0, 0.374], ["N", 0.1667, 0.1667, 0.374], ["N", 0.3333, 0.5, 0.374], ["N", 0.5, 0.8333, 0.374], ["N", 0.5, 0.3333, 0.374], ["N", 0.6667, 0.6667, 0.374], ["N", 0.8333, 1.0, 0.374], ["N", 0.6667, 0.1667, 0.374], ["N", 0.8333, 0.5, 0.374], ["N", 0.0, 0.8333, 0.374], ["N", 1.0, 0.3333, 0.374], ["H", 0.3333, 1.0, 0.3516], ["H", 0.1667, 0.1667, 0.3516], ["H", 0.3333, 0.5, 0.3516], ["H", 0.5, 0.8333, 0.3516], ["H", 0.6667, 0.6667, 0.3516], ["H", 0.6667, 0.1667, 0.3516], ["H", 0.8333, 0.5, 0.3516], ["H", 0.0, 0.8333, 0.3516], ["H", 1.0, 0.3333, 0.3516], ["Ga", 0.9946, 0.4962, 0.0001], ["Ga", 0.1679, 0.8328, 0.9986], ["Ga", 0.0005, 0.9965, 0.9996], ["Ga", 0.1674, 0.3373, 0.0012], ["Ga", 0.3367, 0.6677, 0.003], ["Ga", 0.3303, 0.1626, 0.001], ["Ga", 0.5, 0.4965, 0.002], ["Ga", 0.6668, 0.8352, 0.9985], ["Ga", 0.5026, 0.0006, 0.0009], ["Ga", 0.6652, 0.3309, 0.0011], ["Ga", 0.8344, 0.6628, 0.9988], ["Ga", 0.8382, 0.1691, 0.9989], ["N", 0.1651, 0.664, 0.0131], ["N", 0.336, 0.9997, 0.0144], ["N", 0.1654, 0.1675, 0.0136], ["N", 0.3352, 0.4993, 0.0157], ["N", 0.5037, 0.8362, 0.0152], ["N", 0.4983, 0.3292, 0.0149], ["N", 0.6673, 0.6673, 0.0128], ["N", 0.8351, 0.0009, 0.0129], ["N", 0.6707, 0.1669, 0.0141], ["N", 0.8297, 0.4971, 0.0146], ["N", 0.9997, 0.8299, 0.0142], ["N", 0.0001, 0.3332, 0.0147], ["Ga", 0.1658, 0.6666, 0.0566], ["Ga", 0.3337, 0.9996, 0.057], ["Ga", 0.1661, 0.1667, 0.0568], ["Ga", 0.3334, 0.4996, 0.0579], ["Ga", 0.5014, 0.8344, 0.0575], ["Ga", 0.4998, 0.3325, 0.0575], ["Ga", 0.6676, 0.6676, 0.0563], ["Ga", 0.8336, 0.0004, 0.0562], ["Ga", 0.6676, 0.1667, 0.0569], ["Ga", 0.8328, 0.5001, 0.0571], ["Ga", 0.9999, 0.8326, 0.0566], ["Ga", 0.9995, 0.3331, 0.0571], ["N", 0.0, 0.5, 0.0711], ["N", 0.1667, 0.8333, 0.0711], ["N", 0.0, 0.0, 0.0711], ["N", 0.1667, 0.3333, 0.0711], ["N", 0.3333, 0.6667, 0.0711], ["N", 0.3333, 0.1667, 0.0711], ["N", 0.5, 0.5, 0.0711], ["N", 0.6667, 0.8333, 0.0711], ["N", 0.5, 0.0, 0.0711], ["N", 0.6667, 0.3333, 0.0711], ["N", 0.8333, 0.6667, 0.0711], ["N", 0.8333, 0.1667, 0.0711], ["Ga", 0.0, 0.5, 0.1141], ["Ga", 0.1667, 0.8333, 0.1141], ["Ga", 0.0, 0.0, 0.1141], ["Ga", 0.1667, 0.3333, 0.1141], ["Ga", 0.3333, 0.6667, 0.1141], ["Ga", 0.3333, 0.1667, 0.1141], ["Ga", 0.5, 0.5, 0.1141], ["Ga", 0.6667, 0.8333, 0.1141], ["Ga", 0.5, 0.0, 0.1141], ["Ga", 0.6667, 0.3333, 0.1141], ["Ga", 0.8333, 0.6667, 0.1141], ["Ga", 0.8333, 0.1667, 0.1141], ["N", 0.1667, 0.6667, 0.1281], ["N", 0.3333, 1.0, 0.1281], ["N", 0.1667, 0.1667, 0.1281], ["N", 0.3333, 0.5, 0.1281], ["N", 0.5, 0.8333, 0.1281], ["N", 0.5, 0.3333, 0.1281], ["N", 0.6667, 0.6667, 0.1281], ["N", 0.8333, 1.0, 0.1281], ["N", 0.6667, 0.1667, 0.1281], ["N", 0.8333, 0.5, 0.1281], ["N", 0.0, 0.8333, 0.1281], ["N", 1.0, 0.3333, 0.1281], ["Ga", 0.1667, 0.6667, 0.1711], ["Ga", 0.3333, 1.0, 0.1711], ["Ga", 0.1667, 0.1667, 0.1711], ["Ga", 0.3333, 0.5, 0.1711], ["Ga", 0.5, 0.8333, 0.1711], ["Ga", 0.5, 0.3333, 0.1711], ["Ga", 0.6667, 0.6667, 0.1711], ["Ga", 0.8333, 1.0, 0.1711], ["Ga", 0.6667, 0.1667, 0.1711], ["Ga", 0.8333, 0.5, 0.1711], ["Ga", 0.0, 0.8333, 0.1711], ["Ga", 1.0, 0.3333, 0.1711], ["N", 0.0, 0.5, 0.1852], ["N", 0.1667, 0.8333, 0.1852], ["N", 0.0, 0.0, 0.1852], ["N", 0.1667, 0.3333, 0.1852], ["N", 0.3333, 0.6667, 0.1852], ["N", 0.3333, 0.1667, 0.1852], ["N", 0.5, 0.5, 0.1852], ["N", 0.6667, 0.8333, 0.1852], ["N", 0.5, 0.0, 0.1852], ["N", 0.6667, 0.3333, 0.1852], ["N", 0.8333, 0.6667, 0.1852], ["N", 0.8333, 0.1667, 0.1852], ["Ga", 0.0, 0.5, 0.2282], ["Ga", 0.1667, 0.8333, 0.2282], ["Ga", 0.0, 0.0, 0.2282], ["Ga", 0.1667, 0.3333, 0.2282], ["Ga", 0.3333, 0.6667, 0.2282], ["Ga", 0.3333, 0.1667, 0.2282], ["Ga", 0.5, 0.5, 0.2282], ["Ga", 0.6667, 0.8333, 0.2282], ["Ga", 0.5, 0.0, 0.2282], ["Ga", 0.6667, 0.3333, 0.2282], ["Ga", 0.8333, 0.6667, 0.2282], ["Ga", 0.8333, 0.1667, 0.2282], ["N", 0.1667, 0.6667, 0.2422], ["N", 0.3333, 1.0, 0.2422], ["N", 0.1667, 0.1667, 0.2422], ["N", 0.3333, 0.5, 0.2422], ["N", 0.5, 0.8333, 0.2422], ["N", 0.5, 0.3333, 0.2422], ["N", 0.6667, 0.6667, 0.2422], ["N", 0.8333, 1.0, 0.2422], ["N", 0.6667, 0.1667, 0.2422], ["N", 0.8333, 0.5, 0.2422], ["N", 0.0, 0.8333, 0.2422], ["N", 1.0, 0.3333, 0.2422], ["H", 0.3333, 1.0, 0.2646], ["H", 0.1667, 0.1667, 0.2646], ["H", 0.3333, 0.5, 0.2646], ["H", 0.5, 0.8333, 0.2646], ["H", 0.6667, 0.6667, 0.2646], ["H", 0.6667, 0.1667, 0.2646], ["H", 0.8333, 0.5, 0.2646], ["H", 0.0, 0.8333, 0.2646], ["H", 1.0, 0.3333, 0.2646], ["O", 0.4119, 0.8034, 0.9117], ["O", 0.5203, 0.0316, 0.6553], ["O", 0.9508, 0.4632, 0.9607], ["O", 0.6717, 0.8504, 0.9574], ["Al", 0.0619, 0.2759, 0.7897], ["Al", 0.4741, 0.3056, 0.9459], ["Al", 0.9463, 0.8623, 0.7753], ["Al", 0.6622, 0.6675, 0.6749], ["O", 0.0421, 0.0867, 0.8542], ["N", 0.2538, 0.3064, 0.7003], ["O", 0.1058, 0.4785, 0.7034], ["Al", 0.2832, 0.0356, 0.772], ["Zr", 0.4182, 0.0607, 0.6863], ["N", 0.5872, 0.871, 0.8067], ["O", 0.7192, 0.7093, 0.8248], ["O", 0.9446, 0.4632, 0.6566], ["Al", 0.477, 0.6392, 0.739], ["Al", 0.4264, 0.3362, 0.8699], ["O", 0.2541, 0.2693, 0.8834], ["O", 0.0875, 0.5236, 0.9164], ["O", 0.1679, 0.9405, 0.8506], ["O", 0.6739, 0.1864, 0.9088], ["O", 0.1134, 0.9144, 0.7584], ["O", 0.3511, 0.5838, 0.7085], ["O", 0.3908, 0.6749, 0.9644], ["Al", 0.4805, 0.1186, 0.83], ["O", 0.7162, 0.8374, 0.6561], ["O", 0.6665, 0.6763, 0.9155], ["O", 0.1514, 0.014, 0.9068], ["O", 0.3884, 0.8792, 0.7081], ["Al", 0.0475, 0.5462, 0.8074], ["O", 0.8718, 0.4872, 0.8191], ["O", 0.1094, 0.423, 0.8123], ["O", 0.6653, 0.0376, 0.7595], ["N", 0.4303, 0.936, 0.8396], ["O", 0.8547, 0.689, 0.7618], ["Zr", 0.8535, 0.1338, 0.742], ["N", 0.3396, 0.174, 0.6555], ["O", 0.5728, 0.4109, 0.748], ["Zr", 0.8285, 0.8218, 0.9323], ["O", 0.3228, 0.6343, 0.6561], ["O", 0.9355, 0.8449, 0.7039], ["Al", 0.49, 0.3418, 0.6658], ["O", 0.8832, 0.168, 0.789], ["N", 0.6457, 0.6796, 0.7159], ["O", 0.8034, 0.9987, 0.7058], ["O", 0.8921, 0.957, 0.8971], ["Al", 0.6738, 0.1656, 0.9455], ["O", 0.977, 0.7613, 0.9159], ["N", 0.3617, 0.5405, 0.9096], ["O", 0.4441, 0.7709, 0.753], ["O", 0.4578, 0.4463, 0.9621], ["Al", 0.5357, 0.6333, 0.8902], ["O", 0.3604, 0.3858, 0.8341], ["O", 0.7834, 0.4612, 0.7081], ["O", 0.0109, 0.9809, 0.9595], ["Al", 0.5764, 0.9052, 0.8475], ["O", 0.2155, 0.8187, 0.6582], ["O", 0.1859, 0.8584, 0.9597], ["O", 0.6083, 0.4104, 0.8083], ["O", 0.88, 0.276, 0.7097], ["O", 0.786, 0.4693, 0.8905], ["Al", 0.1454, 0.0648, 0.8256], ["O", 0.569, 0.515, 0.8682], ["Zr", 0.9621, 0.4906, 0.7332], ["O", 0.497, 0.3172, 0.9087], ["Al", 0.1886, 0.1347, 0.6799], ["Al", 0.7289, 0.3568, 0.7969], ["Al", 0.0823, 0.8595, 0.7197], ["O", 0.6506, 0.3522, 0.6537], ["Al", 0.0754, 0.1182, 0.8928], ["O", 0.977, 0.9272, 0.811], ["O", 0.8634, 0.169, 0.6557], ["O", 0.1446, 0.3665, 0.6551], ["Al", 0.4985, 0.9558, 0.7409], ["Zr", 0.2432, 0.7042, 0.6893], ["O", 0.2193, 0.5212, 0.8653], ["Al", 0.6861, 0.5947, 0.749], ["Zr", 0.8475, 0.9101, 0.8502], ["O", 0.3926, 0.6188, 0.8105], ["O", 0.8722, 0.9491, 0.7553], ["O", 0.1753, 0.7521, 0.8816], ["Zr", 0.3997, 0.3247, 0.7933], ["O", 0.5828, 0.639, 0.7709], ["O", 0.3192, 0.1557, 0.9593], ["O", 0.3534, 0.4435, 0.7511], ["Al", 0.0175, 0.3559, 0.94], ["Al", 0.319, 0.4788, 0.6739], ["O", 0.7584, 0.0335, 0.8424], ["N", 0.4958, 0.5097, 0.6587], ["Al", 0.2097, 0.3973, 0.8922], ["Al", 0.5806, 0.7045, 0.805], ["Al", 0.0761, 0.849, 0.8838], ["O", 0.796, 0.6337, 0.6579], ["O", 0.6196, 0.2886, 0.9608], ["Al", 0.7119, 0.0608, 0.8014], ["O", 0.2161, 0.0127, 0.7019], ["Al", 0.6319, 0.2974, 0.8918], ["Al", 0.8493, 0.01, 0.6692], ["O", 0.1863, 0.7101, 0.8191], ["O", 0.1671, 0.209, 0.7992], ["Al", 0.2462, 0.8371, 0.8479], ["O", 0.5251, 0.2468, 0.8589], ["O", 0.4982, 0.2896, 0.7017], ["N", 0.3347, 0.1207, 0.8094], ["O", 0.5571, 0.1259, 0.7223], ["Al", 0.6423, 0.3128, 0.7288], ["O", 0.3811, 0.9518, 0.7689], ["O", 0.83, 0.6448, 0.9587], ["O", 0.7732, 0.3517, 0.759], ["Al", 0.3491, 0.5117, 0.9481], ["Al", 0.3926, 0.3238, 0.7281], ["Al", 0.8051, 0.4858, 0.6703], ["O", 0.6444, 0.1798, 0.8099], ["Al", 0.503, 0.834, 0.9439], ["Al", 0.2696, 0.4821, 0.8319], ["O", 0.845, 0.2007, 0.9578], ["Al", 0.207, 0.4088, 0.7264], ["O", 0.3383, 0.1928, 0.7544], ["O", 0.5416, 0.0002, 0.9604], ["Zr", 0.3832, 0.7973, 0.7953], ["Al", 0.2558, 0.6552, 0.8985], ["Zr", 0.92, 0.569, 0.9256], ["O", 0.173, 0.3911, 0.9617], ["Zr", 0.7526, 0.5679, 0.8463], ["Al", 0.9831, 0.3371, 0.6756], ["O", 0.9037, 0.7484, 0.8627], ["O", 0.0806, 0.6969, 0.7145], ["O", 0.0602, 0.5607, 0.7694], ["O", 0.5966, 0.7825, 0.8675], ["O", 0.0226, 0.0463, 0.6586], ["O", 0.065, 0.3104, 0.7511], ["Al", 0.1703, 0.9943, 0.9445], ["O", 0.0544, 0.2642, 0.9101], ["Al", 0.8065, 0.8533, 0.7225]]}, "definitions": "The barrier for holes is the channel's valence edge less the insulator's, and that for electrons is the insulator's conduction edge less the channel's. By our own rule, the glass's valence edge passes over one filled level for every 20 anions, which in oxides usually puts it 0.2 to 0.7 eV under the highest, and with nitrogen can put it further. Its conduction edge passes over up to as many empty levels that are spread over fewer than ten atoms.", "notes_on_the_results": {"known_limit": "Against 12 measured cases on GaN and SiC, ten of this method's conduction edges were within about 0.8 eV, as often high as low. MgO's was about 3 eV too low, and that of an oxide of Al and Ti 1.5 eV too high. So a change in the barrier for electrons between insulators was no better than predicting none. "}, "run_times": ["r²SCAN and HSE06 on the channel's crystal (4 atoms): 11 s on 16 vCPUs (Intel Xeon).", "melt, quench and vibrations of the glass with PET-MAD, 6 runs (116 atoms): 2,374 to 2,609 s each on 4 vCPUs (AMD EPYC).", "r²SCAN relaxation of the glass in the DFT code, 6 runs (116 atoms): 86 to 431 s each on 16 vCPUs (AMD EPYC, Intel Xeon).", "levels of the glass in the DFT code, once with HSE06 and twice with dielectric-dependent PBE0, 6 runs (116 atoms): 149 to 804 s each on 16 vCPUs (AMD EPYC, Intel Xeon).", "melt and quench of the insulator on the channel with PET-MAD, 10 runs (303 atoms): 665 to 1,702 s each on 16 vCPUs (AMD EPYC, Intel Xeon).", "r²SCAN relaxation of the stack in the DFT code, 10 runs (393 atoms): 339 to 525 s each on 16 vCPUs (AMD EPYC, Intel Xeon)."]}